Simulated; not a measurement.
{"formula": "Ba2YRu0.5Ir0.5O6", "space_group": "Fm-3m", "property": "random alloy", "of": {"alloy": "Ba2YRu1-xIrxO6", "x": 0.5}, "method": {"name": "r²SCAN on a special quasirandom cell of 120 atoms, at 0 K and without the entropy of mixing; the gap is HSE06's without spin–orbit coupling, from that cell's highest filled level to its lowest empty one", "program": "The DFT code, and icet 4.0 for the arrangement", "known_error": "In our one test on a magnet of a 4d or 5d metal HSE06's gap was about 2 eV wider than the measured one, and in 44 magnetic insulators of 3d metals it missed by 0.7 eV on average."}, "notes": ["The gap is that of one small arrangement, whose outermost levels may lie on a few atoms, so it can differ in a larger cell.", "In our tests two codes' mixing energies differed by up to 1.3 meV per atom, which here would be 0.05 eV in the interaction parameter.", "Without a U, r²SCAN's gap in a compound with moments on an open d shell can be several times too narrow, or missing.", "HSE06 can hold up the moments of an open d shell, and open a false gap in a compound that is really a metal, or make a real gap far too wide.", "r²SCAN can choose the wrong magnetic order for an end member, or give one to a crystal that really has none.", "The cell has only 12 shared sites, so it is a rough stand-in for a random alloy.", "The distances are means over each shared site's 6 nearest atoms."], "structure": {"cell": {"a": 8.355}, "sites": [["Ba", "8c", 0.25, 0.25, 0.25], ["Y", "4a", 0, 0, 0], [{"Ru": 0.5, "Ir": 0.5}, "4b", 0.5, 0.5, 0.5], ["O", "24e", 0.2653, 0, 0]], "relaxed_in": "r²SCAN", "starting_structure": "one between the relaxed Ba2YRuO6 and Ba2YIrO6, both begun in the structure of Ba2YRuO6, which is a measured one from the Crystallography Open Database"}, "values": {"band_gap_eV": 1.56, "mixing_energy_meV_per_atom": 0.9, "interaction_parameter_eV_per_shared_site": 0.036, "formation_energy_eV_per_atom": -2.69, "net_spin_moment_μB_per_atom": 0.0, "mean_sizes_of_spin_moments_in_atomic_spheres_μB": {"Ir": 0.8, "Ru": 1.55, "O": 0.1}, "density_g_per_cm3": 6.9, "volume_Å3_per_atom": 14.58, "volume_above_vegards_law_percent": 0.0, "mean_nearest_neighbour_distances_Å": {"Ru–O": 1.96, "Ir–O": 1.97}}, "ground_state": {"method": "r²SCAN", "program": "dft", "energy_above_hull_meV_per_atom": 1}, "notes_on_the_results": {"notes": ["The cell's spins were started in the antiferromagnetic order that was found for Ba2YRuO6. Another cell, which was started in Ba2YIrO6's order, gave a mixing energy of 3.2 meV per atom, at x = 0.5. No other start was tried, so a lower state may exist, and a real alloy's spins may be disordered. The mixing energy is taken from each end member's own lowest state, which for Ba2YIrO6 is ferromagnetic.", "Spin–orbit coupling is left out, though it is strong on Ir and Ru, and can change or remove the moments, and with them the order and any gap.", "The structure is the supercell's average, in Ba2YRuO6's symmetry, and the atoms lie up to 0.04 Å from its sites. A learned potential took the relaxation's first steps, and DFT finished it.", "The formation energy is relative to bcc Ba, hcp Y (ferromagnetic in r²SCAN, unlike the real metal; the moments lower that metal by about 40 meV per Y atom), fcc Ir, hcp Ru and O₂ molecules."]}, "run_times": {"this_property": ["r²SCAN single point, 9 runs: from 7 s (10 atoms, 5×5×5 k-mesh, light settings) to 15 s (20 atoms, 64 k-points, spin-polarised, light settings) on 4 vCPUs (AMD EPYC), summing to 94 s.", "r²SCAN single point (20 atoms, 150 k-points, spin-polarised): 12 s on 16 vCPUs (AMD EPYC).", "r²SCAN relaxation (10 atoms, 5×5×5 k-mesh, spin-polarised, 5 steps): 13 s on 4 vCPUs (AMD EPYC).", "r²SCAN single point with band energies, 2 runs (20 atoms, 150 k-points, spin-polarised): 13 s (bands at 12 k-points) and 24 s (bands at 68 k-points) on 16 vCPUs (AMD EPYC).", "The learned potential PET-MAD, first guess at the structure, which DFT may not use (10 atoms): 17 s on 4 vCPUs (AMD EPYC).", "r²SCAN single point, 13 runs: from 6 s (10 atoms, 6×6×6 k-mesh, light settings) to 28 s (20 atoms, 108 k-points, spin-polarised, light settings) on 4 vCPUs (AMD EPYC), summing to 2.5 min.", "r²SCAN single point, 8 runs (spin-polarised): from 12 s (20 atoms, 108 k-points, light settings) to 16 min (120 atoms, 64 k-points) on 16 vCPUs (AMD EPYC), summing to 21 min.", "r²SCAN single point (120 atoms, 75 k-points, spin-polarised): 9.9 min on 32 vCPUs (AMD EPYC).", "r²SCAN relaxation, 6 runs (spin-polarised): from 8 s (10 atoms, 7×7×7 k-mesh, 5 steps) to 21 min (120 atoms, 36 k-points, 5 steps) on 16 vCPUs (AMD EPYC), summing to 23 min.", "r²SCAN relaxation (120 atoms, 40 k-points, spin-polarised, 7 steps): 20 min on 32 vCPUs (AMD EPYC).", "r²SCAN single point with band energies (10 atoms, 1,024 k-points, bands at 68 k-points, spin-polarised): 12 s on 16 vCPUs (AMD EPYC).", "r²SCAN single point with band energies (10 atoms, 1,024 k-points, bands at 12 k-points, spin-polarised): 19 s on 4 vCPUs (AMD EPYC).", "r²SCAN single point with band energies, 3 runs (120 atoms, 75 k-points, spin-polarised): from 9.8 min (bands at 15 k-points) to 20 min (bands at 95 k-points) on 32 vCPUs (AMD EPYC), summing to 46 min.", "The learned potential PET-OMat, relaxations of the shaken end members, with the choice of their supercell, 2 runs (120 atoms): 48 to 51 s each on 4 vCPUs (AMD EPYC).", "icet and the learned potential PET-OMat, search for a special quasirandom structure, and its relaxation to start DFT from, 2 runs (120 atoms): 25 to 27 s each on 4 vCPUs (AMD EPYC).", "r²SCAN relaxation, unconverged (120 atoms, 36 k-points, spin-polarised, 6 steps): 26 min on 16 vCPUs (AMD EPYC).", "HSE06 single point with band energies (120 atoms, 4 k-points, bands at 2 k-points, spin-polarised): 11 min on 32 vCPUs (Intel Xeon).", "Together these used 65 vCPU-hours.", "Its runs, timed or not, include those on its pure end members."]}}